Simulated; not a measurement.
{"formula": "Ca3PtP2", "space_group": "Pnma", "property": "orbital make-up of the electronic states", "method": {"name": "r²SCAN, with Löwdin's projections of the states", "program": "our DFT code", "known_error": "In our tests on 61 crystals, our DFT code and VASP agreed within 0.05 eV on a centre and 1 point on a share nine times in ten, but another choice of orbitals often changes a share by 10 to 60% of itself, and typically moves a centre by 0.1 eV, or by 0.3 for an early metal's d and 0.7 for a metal's p."}, "notes": ["Our DFT code projects the states on free atoms' orbitals, made orthogonal by Löwdin's method, and our own script averages over energy, so counts and shares are approximate.", "A shell's centre is the mean energy of the middle 80% of its filled states, over all its element's atoms, and its marks are the means around their 10% and 90% points. Its count includes its share of the bonds, so a formally empty shell has one too.", "Energies are from the valence-band top, and states are counted down to −12 eV, or −17 for P 3p. A shell may have gaps between its marks, so its centre is a mean and needn't be a level. Weight in a distant band can pull a mark far out, and the centre too.", "The shares of the highest filled and the lowest empty state are means over any states that are degenerate with them. Those within 0.3 eV can differ, since a flatter band nearby can outweigh that state.", "The rest of the states lies in shells that aren't named, such as most elements' outer s, or in no orbital, as between the atoms. Most metals' empty p shells aren't projected on, so their neighbours' counts and shares take in part of that weight.", "The empty d shell of Ca is projected on for the shares, and not for the counts.", "The d shell of Ca is wide enough to take in part of the neighbours' states, so its weight in the filled states can be too high.", "These states are calculated without spin–orbit coupling, which would split Pt 5d."], "caution": "The crystal's structure or ground state is in some doubt; see the notes after the results.", "values": {"filled_shells": {"Pt 5d": {"electrons_per_atom": 9.3, "centre_eV": -3.62, "lower_mark_eV": -5.0, "upper_mark_eV": -1.5}, "P 3p": {"electrons_per_atom": 4.6, "centre_eV": -2.91, "lower_mark_eV": -5.0, "upper_mark_eV": -1.0}}, "shares_within_0.3_eV_of_the_valence_band_top_percent": {"P 3p": 42, "Ca 3d": 26, "Pt 5d": 26, "the rest": 6}, "shares_within_0.3_eV_of_the_conduction_band_bottom_percent": {"Ca 3d": 57, "P 3p": 6, "Pt 5d": 3, "the rest": 33}, "shares_of_the_highest_filled_state_percent": {"P 3p": 45, "Pt 5d": 25, "Ca 3d": 25, "the rest": 5}, "shares_of_the_lowest_empty_state_percent": {"Ca 3d": 54, "Pt 5d": 4, "P 3p": 4, "the rest": 38}}, "structure": {"cell": {"a": 11.281, "b": 4.229, "c": 11.428}, "sites": [["Ca", "4c", 0.0573, 0.25, 0.1206], ["Ca", "4c", 0.2082, 0.25, 0.8095], ["Ca", "4c", 0.3783, 0.25, 0.0519], ["Pt", "4c", 0.1265, 0.25, 0.3634], ["P", "4c", 0.3087, 0.25, 0.4894], ["P", "4c", 0.4792, 0.25, 0.811]], "relaxed_in": "r²SCAN", "starting_structure": "a calculated one from the Alexandria database"}, "ground_state": {"method": "r²SCAN", "program": "our DFT code", "energy_above_hull_meV_per_atom": 56, "magnetic_order": "none"}, "notes_on_the_results": {"notes": ["The remaining notes are on the crystal's structure and ground state.", "In r²SCAN, a gap as narrow as this crystal's is often half the real one, or less."]}, "run_times": {"this_property": ["Our DFT code, r²SCAN single point with density of states, 2 runs (24 atoms, 63 k-points, 325-point k-mesh for the density of states): 36 to 86 s each on 16 vCPUs.", "Of these, the runs added for the analysis of the shells (methods run: r²SCAN) used 9.6 vCPU-minutes.", "Of these, the runs added for the analysis of the band edges (methods run: r²SCAN) used 23 vCPU-minutes.", "A calculation may also rest on runs that weren't added for it."]}}